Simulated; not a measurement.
{"formula": "Zr5Ga6", "space_group": "Cmmm", "property": "plasma frequency and Fermi velocity", "method": {"name": "r²SCAN", "program": "The DFT code and BoltzTraP2 26.3.1", "known_error": "In our tests on 28 metals, its plasma frequencies missed the measured ones by 13% in the median and were mostly too high, most of all in the magnets Fe and FeSn, at 1.7 and 2.6 times the measured."}, "notes": ["BoltzTraP2 interpolated the bands from 507 irreducible k-points. The sums over the Fermi surface are at 300 K, without spin–orbit coupling. The plasma frequency is Drude's, unscreened. All electrons are taken to have one mean free path λ, which isn't calculated. Correlations that make electrons heavier are left out."], "structure": {"cell": {"a": 3.87, "b": 27.686, "c": 3.876}, "sites": [["Zr", "2a", 0, 0, 0], ["Zr", "4i", 0, 0.3812, 0], ["Zr", "4j", 0, 0.1964, 0.5], ["Ga", "4i", 0, 0.2794, 0], ["Ga", "4j", 0, 0.0952, 0.5], ["Ga", "4j", 0, 0.4578, 0.5]], "relaxed_in": "r²SCAN", "starting_structure": "a calculated one from the Alexandria database"}, "values": {"plasma_frequency_eV": 3.35, "rms_fermi_velocity_1e5_m_per_s": 3.94, "resistivity_times_mean_free_path_1e-16_ohm_m2": 18.6, "lowest_plasma_frequency_eV": 2.56, "highest_plasma_frequency_eV": 4.36, "resistivity_times_mean_free_path_along_best_axis_1e-16_ohm_m2": 10.9, "resistivity_times_mean_free_path_along_worst_axis_1e-16_ohm_m2": 31.3}, "ground_state": {"method": "r²SCAN", "program": "dft", "energy_above_hull_meV_per_atom": 22, "magnetic_order": "none"}, "notes_on_the_results": {"notes": ["The plasma frequency is 4.36 eV along a, 2.84 along c and 2.56 along b, with a root mean square of 3.35. On their own k-mesh, these sums have 0.52 states per eV and atom at the Fermi level.", "The resistivity times λ is 10.9 × 10⁻¹⁶ Ω m² along a, 26.7 along c and 31.3 along b, with a harmonic mean of 18.6."]}, "run_times": {"this_property": ["r²SCAN single point with band energies, 5 runs (11 atoms, 200 k-points): from 11 s (bands at 96 k-points) to 27 s (bands at 320 k-points) on 16 vCPUs (AMD EPYC), summing to 93 s.", "BoltzTraP2, band interpolation and Boltzmann transport, 3 runs (11 atoms, 7 bands): from 2 s (96 irreducible k-points) to 3 s (507 irreducible k-points) on 4 vCPUs (AMD EPYC), summing to 7 s.", "Together these used 25 vCPU-minutes."]}}